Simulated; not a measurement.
{"formula": "Sr2EuRuO6", "space_group": "P2_1/c", "property": "refractive index and optical absorption", "method": {"name": "r²SCAN by independent particles, moved to HSE06's gap, without excitons, local fields, phonons or spin–orbit coupling", "program": "dft", "known_error": "We have no test on magnets, and in our tests on 54 other crystals with direct gaps over 1.2 eV, it missed the refractive index measured below the gap by 3% on average."}, "notes": ["Spin–orbit coupling, which is left out, splits a partly filled f shell, and may change the gap and this spectrum markedly.", "The onsets share the error of HSE06's gap. In our one test on a magnet of a 4d or 5d metal HSE06's gap was about 2 eV wider than the measured one, and in 44 magnetic insulators of 3d metals it missed by 0.7 eV on average.", "Coordinates of k are in the reciprocal axes of the conventional cell.", "The remaining notes are on the crystal's structure and ground state.", "r²SCAN puts Eu's filled 4f levels too high, which narrows the gap of a compound of divalent Eu or closes it, and its volume can be 5% too small. It also binds trivalent Eu too weakly, by about 0.6 eV for each Eu atom beyond its usual error, in our test against measurement.", "Beside the open 4f shell of trivalent Ce, Eu or Yb, the gap in r²SCAN usually opens at the 4f levels, and was 4 to 8 times too narrow in our tests on five oxides.", "r²SCAN can choose the wrong magnetic order, or give one to a crystal that really has none."], "caution": "Some of these results are doubtful; see the notes after them.", "structure": {"cell": {"a": 5.786, "b": 5.887, "c": 9.987, "beta": 124.62}, "sites": [["Sr", "4e", 0.2614, 0.0408, 0.7508], ["Eu", "2a", 0, 0, 0], ["Ru", "2d", 0.5, 0, 0.5], ["O", "4e", 0.191, 0.0223, 0.2695], ["O", "4e", 0.272, 0.6929, 0.0412], ["O", "4e", 0.3543, 0.2301, 0.0444]], "relaxed_in": "r²SCAN", "starting_structure": "a calculated one from the Open Quantum Materials Database"}, "values": {"refractive_index_at_long_wavelengths": 2.26, "electronic_permittivity": 5.12, "refractive_index_at_589_nm": 2.45, "refractive_index_at_589_nm_by_polarisation": {"along b": 2.41, "along a": 2.42, "perpendicular to the ab plane": 2.52}, "birefringence_at_long_wavelengths": 0.045, "birefringence_at_589_nm": 0.109, "abbe_number": null, "onset_of_direct_absorption_at_1_per_μm_eV": 2.52, "onset_above_band_gap_eV": 0.1, "onset_of_direct_absorption_at_10_per_μm_eV": 2.62, "direct_absorption_at_589_nm_per_μm": 0, "efficiency_of_an_ideal_solar_cell_0.5_μm_thick_by_direct_absorption_percent": 11.6}, "ground_state": {"method": "r²SCAN", "program": "dft", "energy_above_hull_meV_per_atom": 0, "magnetic_order": "antiferromagnetic"}, "notes_on_the_results": {"notes": ["Every transition is moved up by 1.91 eV, which makes the least direct gap 2.52 eV, as in HSE06. The band gap in HSE06 is 2.42 eV, and without phonons nothing is absorbed between the two.", "The transition across r²SCAN's least direct gap, at the zone-boundary point k = (0, 0.5, 0.5), is forbidden or nearly so: its Kane energy 2|p|²/m is under 0.01 eV. The first transition at that point whose mean Kane energy is 1 eV or more lies 2.62 eV higher.", "Up to 10 eV, the mean ε₂, smoothed, has peaks of 2.2 at 2.9 eV, 4.1 at 3.7 eV, 5.0 at 5.2 eV and 5.1 at 9.2 eV.", "The mean index rises by 0.4492 from 656 to 486 nm, for an Abbe number of 3.2, which doesn't count, since the crystal absorbs at or near those wavelengths.", "Sunlight (AM1.5G) offers 7.2 mA/cm² above the band gap of 2.42 eV, of which a film 500 nm thick on a mirror, with no reflection at its front, absorbs 5.9 by direct transitions. With only the radiative loss of a perfect absorber with that gap, a film's efficiency would be 11.6%. That is as uncertain as the absorption near the edge.", "The shift exceeds the gap that it corrects, so the strength of the absorption near the edge is uncertain. Where that absorption is strong, the index is uncertain too, even at long wavelengths. In a magnet one shift for all transitions is crude, and those within an ion's own shell, which colour many such crystals, are missing. r²SCAN misplaces the f levels of Eu, so the transitions from or to them are unreliable.", "HSE06 can hold up moments and open a false gap in a compound of a 4d or 5d metal that is really a metal, as many ruthenates and molybdates are.", "The remaining notes are on the crystal's structure and ground state.", "Its Eu has a moment of about 6 μB, which marks it as trivalent, or nearly so. The real trivalent ion has no moment in its ground state, since its orbital moment, which is left out here, cancels its spin. r²SCAN also puts its one empty majority-spin 4f level at or just above the Fermi level, which closes any real gap or makes it far too narrow.", "The ground state leaves out spin–orbit coupling, which is strong on Ru, and can change or remove the moments, and with them the order and any gap."]}, "run_times": {"this_property": ["HSE06 single point with band energies (20 atoms, 30 k-points, bands at 6 k-points, spin-polarised): 69 s on 16 vCPUs (AMD EPYC).", "r²SCAN single point with independent-particle optics, 2 runs (20 atoms, 150 k-points, spin-polarised): 2.5 min (1 k-point for the optics, 80 empty bands) and 24 min (115 empty bands) on 16 vCPUs (AMD EPYC).", "Together these used 7.3 vCPU-hours."]}}